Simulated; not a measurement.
{"formula": "CaLaPt2Zn2", "space_group": "P-3m1", "property": "plasma frequency and Fermi velocity", "method": {"name": "r²SCAN", "program": "The DFT code and BoltzTraP2 26.3.1", "known_error": "In our tests on 28 metals, its plasma frequencies missed the measured ones by 13% in the median and were mostly too high, most of all in the magnets Fe and FeSn, at 1.7 and 2.6 times the measured."}, "notes": ["BoltzTraP2 interpolated the bands from 493 irreducible k-points. The sums over the Fermi surface are at 300 K, without spin–orbit coupling. The plasma frequency is Drude's, unscreened. All electrons are taken to have one mean free path λ, which isn't calculated. Correlations that make electrons heavier are left out."], "values": {"plasma_frequency_eV": 4.28, "rms_fermi_velocity_1e5_m_per_s": 4.86, "resistivity_times_mean_free_path_1e-16_ohm_m2": 15.2, "lowest_plasma_frequency_eV": 3.52, "highest_plasma_frequency_eV": 4.61, "resistivity_times_mean_free_path_along_best_axis_1e-16_ohm_m2": 13.7, "resistivity_times_mean_free_path_along_worst_axis_1e-16_ohm_m2": 19.5}, "structure": {"cell": {"a": 4.404, "c": 7.669}, "sites": [["Ca", "1a", 0, 0, 0], ["La", "1b", 0, 0, 0.5], ["Pt", "2d", "1/3", "2/3", 0.2515], ["Zn", "2d", "1/3", "2/3", 0.7696]], "relaxed_in": "r²SCAN", "starting_structure": "a calculated one from the Alexandria database"}, "ground_state": {"method": "r²SCAN", "program": "dft", "energy_above_hull_meV_per_atom": 34, "magnetic_order": "none"}, "notes_on_the_results": {"notes": ["The plasma frequency is 4.61 eV in the ab plane and 3.52 along c, with a root mean square of 4.28. On their own k-mesh, these sums have 0.64 states per eV and atom at the Fermi level.", "The resistivity times λ is 13.7 × 10⁻¹⁶ Ω m² in the ab plane and 19.5 along c, with a harmonic mean of 15.2."]}, "run_times": {"this_property": ["r²SCAN single point with band energies, 2 runs (6 atoms, 375 k-points): 17 s (bands at 76 k-points) and 18 s (bands at 202 k-points) on 4 vCPUs (AMD EPYC).", "r²SCAN single point with band energies, 3 runs (6 atoms, 375 k-points): from 9 s (bands at 493 k-points) to 10 s (bands at 320 k-points) on 16 vCPUs (AMD EPYC), summing to 29 s.", "BoltzTraP2, band interpolation and Boltzmann transport, 3 runs (6 atoms, 6 bands): from 12 s (202 irreducible k-points) to 19 s (493 irreducible k-points) on 4 vCPUs (AMD EPYC), summing to 46 s.", "Together these used 13 vCPU-minutes."]}}